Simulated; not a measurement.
{"formula": "Zr2Nb2Ru", "space_group": "I4/mmm", "property": "orbital make-up of the electronic states", "method": {"name": "r²SCAN, with Löwdin's projections of the states", "program": "our DFT code", "known_error": "In our tests on 61 crystals, our DFT code and VASP agreed within 0.05 eV on a centre and 1 point on a share nine times in ten, but another choice of orbitals often changes a share by 10 to 60% of itself, and typically moves a centre by 0.1 eV, or by 0.3 for an early metal's d and 0.7 for a metal's p."}, "notes": ["Our DFT code projects the states on free atoms' orbitals, made orthogonal by Löwdin's method, and our own script averages over energy, so counts and shares are approximate.", "A shell's centre is the mean energy of the middle 80% of its filled states, over all its element's atoms, and its marks are the means around their 10% and 90% points. Its count includes its share of the bonds, so a formally empty shell has one too.", "Energies are from the Fermi level, and states are counted down to −12 eV, or −17 for Zr 4d and Nb 4d. A shell may have gaps between its marks, so its centre is a mean and needn't be a level. Weight in a distant band can pull a mark far out, and the centre too.", "Densities of states are of both spins, and are converged to about 5%, except beside narrow peaks and in dips. Those at the Fermi level are averaged over about 0.1 eV, so beside a steep edge they take in its tail.", "The rest of the states lies in shells that aren't named, such as most elements' outer s, or in no orbital, as between the atoms. Most metals' empty p shells aren't projected on, so their neighbours' counts and shares take in part of that weight."], "values": {"filled_shells": {"Zr 4d": {"electrons_per_atom": 3.0, "centre_eV": -1.99, "lower_mark_eV": -3.6, "upper_mark_eV": -0.4}, "Nb 4d": {"electrons_per_atom": 4.3, "centre_eV": -1.53, "lower_mark_eV": -3.1, "upper_mark_eV": -0.4}, "Ru 4d": {"electrons_per_atom": 7.4, "centre_eV": -2.42, "lower_mark_eV": -3.6, "upper_mark_eV": -1.1}}, "states_at_the_fermi_level_per_eV_per_atom": 0.93, "mean_states_per_eV_per_atom_in_ranges_from_the_fermi_level": {"−1.5 to 0 eV": 1.21, "−0.3 to 0 eV": 0.97, "0 to 0.3 eV": 0.9, "0 to 1.5 eV": 0.65}, "shares_at_the_fermi_level_percent": {"Nb 4d": 44, "Zr 4d": 32, "Ru 4d": 9, "the rest": 15}, "states_at_the_fermi_level_per_eV_per_atom_of_its_element": {"Zr 4d": 0.75, "Nb 4d": 1.03, "Ru 4d": 0.41}}, "structure": {"cell": {"a": 3.318, "c": 16.901}, "sites": [["Zr", "4e", 0, 0, 0.405], ["Nb", "4e", 0, 0, 0.2064], ["Ru", "2a", 0, 0, 0]], "relaxed_in": "r²SCAN", "starting_structure": "a calculated one from the Alexandria database"}, "ground_state": {"method": "r²SCAN", "program": "our DFT code", "energy_above_hull_meV_per_atom": 29, "magnetic_order": "none"}, "notes_on_the_results": {"notes": ["Within 1.5 eV of the Fermi level the density of states, per eV and atom and averaged over about 0.1 eV, is highest (1.48) at −0.85 eV. Within 1.5 eV of the Fermi level it is lowest (0.41) at +0.80 eV."]}, "run_times": {"this_property": ["Our DFT code, r²SCAN single point with density of states (5 atoms, 11×11×11 k-mesh, 20×20×20 k-mesh for the density of states): 18 s on 16 vCPUs (AMD EPYC)."]}}